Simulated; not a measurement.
{"formula": "Zr5ZnAl4", "space_group": "P4/mmm", "property": "Bader charges", "method": {"name": "r²SCAN, with Bader's analysis of the density", "program": "our DFT code", "known_error": "In our tests on over 100 crystals, our DFT code's and VASP's mean charges of an element differed by 0.01 e in the median, and by about 0.3 e at most, in perchlorates, where our DFT code's match a calculation with all the electrons."}, "notes": ["Sites are numbered by element in the order of the structure's list, and are given only where an element's atoms differ by 0.05 e or more.", "A Bader charge is not an oxidation state: in a salt it's usually smaller, and in an alloy it also counts how the atoms share the space.", "Our own script averages the atoms' charges, and gives any maximum of the density on a bond between two like atoms of a non-metal or metalloid to those atoms.", "Electrons between the atoms, as in an electride, count as an atom's unless the density has a maximum there."], "caution": "The crystal's structure or ground state is in some doubt; see the notes after the results.", "structure": {"cell": {"a": 3.04, "c": 20.605}, "sites": [["Zr", "1a", 0, 0, 0], ["Zr", "2g", 0, 0, 0.203], ["Zr", "2g", 0, 0, 0.4038], ["Zn", "1d", 0.5, 0.5, 0.5], ["Al", "2h", 0.5, 0.5, 0.1014], ["Al", "2h", 0.5, 0.5, 0.3038]], "relaxed_in": "r²SCAN", "starting_structure": "a calculated one from the Alexandria database"}, "values": {"mean_charges_e": {"Zr": 0.81, "Zn": -0.98, "Al": -0.77}, "charges_of_unlike_sites_e": {"Zr1": 0.77, "Zr2": 0.77, "Zr3": 0.88}, "mean_basin_volumes_Å3": {"Zr": 17.5, "Zn": 19.7, "Al": 20.9}}, "ground_state": {"method": "r²SCAN", "program": "our DFT code", "energy_above_hull_meV_per_atom": 75, "magnetic_order": "ferromagnetic", "kind_of_order_is_decided_in_this_method": false}, "notes_on_the_results": {"notes": ["The remaining notes are on the crystal's structure and ground state.", "The magnetic order is undecided, since the lowest states are too close to rank with confidence. DFT often gives a metal weak moments that the real one lacks, so this one's may not be real."]}, "run_times": {"this_property": ["Our DFT code, r²SCAN single point with Bader charges (10 atoms, 512 k-points, spin-polarised): 13 s on 16 vCPUs (AMD EPYC)."]}}